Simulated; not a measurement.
{"formula": "SrSc2(SeO3)4", "space_group": "P-1", "property": "point defect", "of": {"defect": "interstitial Sr"}, "method": {"name": "HSE06 supercell at one k-point, with the atoms held where r²SCAN left them after a search in PBEsol, and corrected for its size", "program": "VASP 6.6.1, with our DFT code for the band gap and the permittivities, and pydefect 0.10.1 for the correction"}, "notes": ["Charges from +2 to 0 were calculated, in a supercell of 76 atoms whose images lie 10.6 Å apart. There, at one mean-value k-point, away from Γ, VASP relaxed seven defect structures with PBEsol, and then, with r²SCAN, the best at each charge that the defect held. A relaxation stops, often at its first step in the second functional, once it is predicted to gain under 4 meV more in the first or 8 meV in the second, and that gain is counted. One that runs out of steps may have up to 50 meV left. The size correction (after Kumagai and Oba) uses a static permittivity of 9 to 46 by axis.", "Only its likeliest places were calculated, so a lower one may have been missed. Only the nearest neighbours are listed, so longer bonds may be left out.", "The remaining notes are on the crystal's structure and ground state.", "The gap in r²SCAN is typically 20 to 30% too narrow, by our tests."], "caution": "Some of these results are doubtful; see the notes after them.", "values": {"host_band_gap_eV": 5.63, "stable_charges": [2, 0], "further_charges_may_be_stable": true, "transition_levels": [{"charges": "+2/0", "above_valence_band_eV": 3.36, "below_conduction_band_eV": 2.27}]}, "structure": {"cell": {"a": 5.323, "b": 7.026, "c": 7.769, "alpha": 85.86, "beta": 89.14, "gamma": 84.6}, "sites": [["Sr", "1a", 0, 0, 0], ["Sc", "1b", 0, 0, 0.5], ["Sc", "1e", 0.5, 0.5, 0], ["Se", "2i", 0.0111, 0.5472, 0.7337], ["Se", "2i", 0.478, 0.1924, 0.6921], ["O", "2i", 0.023, 0.7098, 0.5642], ["O", "2i", 0.1489, 0.6528, 0.8983], ["O", "2i", 0.2365, 0.9385, 0.2835], ["O", "2i", 0.2837, 0.0168, 0.6795], ["O", "2i", 0.3016, 0.4285, 0.2198], ["O", "2i", 0.4161, 0.2388, 0.9029]], "relaxed_in": "r²SCAN", "starting_structure": "a guess, made by putting other elements into another crystal's structure, and relaxing or resizing it with learned potentials"}, "ground_state": {"method": "r²SCAN", "program": "our DFT code", "energy_above_hull_meV_per_atom": 2, "magnetic_order": "none"}, "notes_on_the_results": {"notes": ["VASP then ran HSE06 on three of the defect's structures and on the perfect cell, with the atoms held. Those are the states that were stable in r²SCAN or might become so, and the hybrid hasn't tested any other charge. The valence-band top is the perfect cell's highest level, moved by r²SCAN's step from its k-point to the true top, and the gap of 5.6 eV is HSE06's by our DFT code.", "As the Fermi level rises through the gap, the defect's charge goes from +2 to 0. (+2/0) lies 3.36 eV above the valence-band top and 2.27 eV below the conduction-band bottom. It takes more than one electron at once (negative U), and there the charge +1 lies 0.47 eV higher. No negative state was found to be stable in the gap.", "Counting from the valence-band top, the study from r²SCAN's energies, in the same gap, has (+2/0) at 3.23 eV.", "At a charge of +2, it has 7 O at 2.37 to 2.69 Å, and 4 O atoms have moved 0.6 to 0.7 Å off their sites. At a charge of 0, it has 6 O at 2.25 to 2.59 Å, and one O atom has moved 1.2 Å away from it.", "No run was made at a negative charge, since the search stops where PBEsol shows no level of the defect's own for more electrons, so such a state isn't ruled out.", "HSE06 often makes so wide a gap too narrow, by a few tenths of an eV or, in the widest, by over 2 eV, so levels may lie further from one edge or both than is given, and one just inside the true gap may be missed."], "on_the_method": {"known_error": "This sort of defect wasn't checked systematically, but donors' levels deeper than 0.1 eV were 0.3 eV from measured ones on average, and anion vacancies' 0.5 eV."}}, "run_times": {"this_property": ["Our DFT code, r²SCAN single point (19 atoms, 36 k-points): 10 s on 4 vCPUs (Intel Xeon).", "Our DFT code, HSE06 single point with band energies (19 atoms, 24 k-points, bands at 4 k-points): 1.9 min on 16 vCPUs (AMD EPYC).", "Our DFT code, r²SCAN single point with band energies (19 atoms, 64 k-points, bands at 4 k-points): 9 s on 16 vCPUs (AMD EPYC).", "Our DFT code, r²SCAN DFPT Γ-point phonons, permittivity and Born charges with their ground state (19 atoms, 36 k-points, further k-points of its own for the field's response): 46 s on 16 vCPUs (AMD EPYC).", "pydefect, finite-size charge corrections, 9 runs: 2 to 5 s each on 4 vCPUs (AMD EPYC), summing to 29 s.", "Its runs, timed or not, include those on the perfect crystal, and the semilocal search for the defect's structures."]}}